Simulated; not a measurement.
{"formula": "C6H6AgBF4N4", "space_group": "Pc", "property": "relaxed structure and formation energy", "method": {"name": "r²SCAN+rVV10", "program": "dft", "known_error": "On molecular and organic crystals with hydrogen in our tests, none with a Hubbard U, it put 14 formation energies 0.1 eV per atom below their measured enthalpies, and made volumes 5% too small, on average. Its competing phases and elements may have used any of our builds. Put on one zero, their energies agreed within 0.13 meV per atom in nine of ten, but about one magnetic run in fifty ended in another state."}, "notes": ["The hull is built from a list of measured and predicted phases of these elements, in the same method. Most of those were relaxed by a learned potential and then loosely by DFT, which in a few left the potential's cell as it was.", "In our tests the cohesive energies of 22 transition metals missed by 0.4 eV per atom on average, and a compound carries its elements' errors in proportion.", "The formation energy leaves out zero-point energy, which matters with so much hydrogen, and in our tests those of compounds rich in N–H bonds lay 0.06 to 0.19 eV per atom below their measured enthalpies.", "An organic compound can lie far above the hull and still keep, since its bonds change only over high barriers.", "The groups are judged by their atoms' distances, and leave out bonds to metals.", "A label such as C1 counts that element's sites, in the structure's order.", "Our list of phases has no other structure of this formula, so none was compared.", "r²SCAN+rVV10 puts Cu's and Ag's filled d levels too high, so such a compound's gap is typically 0.6 to 1.1 eV too narrow, and can close."], "caution": "Some of these results are doubtful; see the notes after them.", "structure": {"cell": {"a": 5.198, "b": 7.634, "c": 12.745, "beta": 115.1}, "sites": [["Ag", "2a", -0.0011, 0.1255, 0.0008], ["B", "2a", 0.0719, 0.4007, 0.5046], ["C", "2a", 0.3153, 0.0122, 0.3551], ["C", "2a", 0.4019, 0.228, 0.7786], ["C", "2a", 0.4366, 0.0473, 0.7817], ["C", "2a", 0.5592, 0.0549, 0.219], ["C", "2a", 0.5689, 0.2364, 0.2126], ["C", "2a", 0.6958, 0.0055, 0.6515], ["N", "2a", 0.2127, 0.1218, 0.8924], ["N", "2a", 0.2678, 0.2665, 0.8453], ["N", "2a", 0.7051, 0.2746, 0.1467], ["N", "2a", 0.7838, 0.129, 0.1086], ["H", "2a", 0.1964, 0.3832, 0.8606], ["H", "2a", 0.2993, 0.1435, 0.3833], ["H", "2a", 0.4584, 0.3278, 0.7325], ["H", "2a", 0.4936, 0.3379, 0.2511], ["H", "2a", 0.7333, 0.1379, 0.6314], ["H", "2a", 0.7487, 0.3931, 0.1221], ["F", "2a", 0.3646, 0.3943, 0.5348], ["F", "2a", 0.9395, 0.5027, 0.9005], ["F", "2a", 0.9574, 0.2332, 0.489], ["F", "2a", 1.0263, 0.4874, 0.5928]], "relaxed_in": "r²SCAN+rVV10", "before_relaxation": {"source": "a measured one from the Crystallography Open Database", "space_group": "Pc", "cell": {"a": 5.28, "b": 7.806, "c": 13.163, "beta": 112.86}, "sites": [["Ag", "2a", 0, 0.0948, 0], ["B", "2a", 0.0119, 0.4192, 0.5026], ["C", "2a", 0.3055, 0.0297, 0.3426], ["C", "2a", 0.4238, 0.2177, 0.7939], ["C", "2a", 0.4352, 0.045, 0.7827], ["C", "2a", 0.5622, 0.0432, 0.2187], ["C", "2a", 0.5889, 0.2158, 0.213], ["C", "2a", 0.6765, 0.0315, 0.6532], ["N", "2a", 0.214, 0.0968, 0.8908], ["N", "2a", 0.2871, 0.2497, 0.8607], ["N", "2a", 0.7197, 0.2479, 0.1441], ["N", "2a", 0.7738, 0.095, 0.1071], ["H", "2a", 0.2494, 0.3596, 0.8825], ["H", "2a", 0.2828, 0.1493, 0.3495], ["H", "2a", 0.4703, 0.3012, 0.7508], ["H", "2a", 0.527, 0.2994, 0.2506], ["H", "2a", 0.6866, 0.151, 0.6418], ["H", "2a", 0.7652, 0.3577, 0.1251], ["F", "2a", 0.2864, 0.4274, 0.5312], ["F", "2a", 0.8844, 0.483, 0.9125], ["F", "2a", 0.9275, 0.2552, 0.4799], ["F", "2a", 0.9493, 0.477, 0.5867]]}}, "values": {"formation_energy_eV_per_atom": -0.701, "energy_above_hull_meV_per_atom": 224, "cohesive_energy_eV_per_atom": 4.9, "band_gap_eV": 3.65, "gap_is_direct": true, "least_direct_gap_eV": 3.65, "density_g_per_cm3": 2.38, "volume_Å3_per_atom": 10.41, "magnetic_order": "none", "covalent_groups_of_non_metals_per_formula_unit": {"BF4": 1, "C6H6N4": 1}, "dimensions_of_bonding": 1, "is_polar": true, "nearest_neighbours_Å": {"N–H": 1.01, "C–H": 1.08, "C–N": 1.33, "B–F": 1.39, "C–C": 1.39, "Ag–N": 2.11}, "neighbours": {"Ag": "2 N at 2.11 Å (180° apart) and 1 F at 2.75 Å [AgN₂F, flat, with angles of 90 and 180°; 2 more F at 3.11 to 3.16 Å]", "B": "4 F (1 at 1.39, 1 at 1.40 and 2 at 1.41 Å)", "C1, C2, C5 and C6": "1 H at 1.08 Å, 1 N at 1.33 to 1.34 Å and 1 C at 1.39 to 1.41 Å (N–C–C 107 to 110°)", "C3 and C4": "3 C at 1.39 to 1.44 Å", "N1 and N4": "1 C at 1.33 Å, 1 N at 1.34 to 1.35 Å (C–N–N 106°) and 1 Ag at 2.11 Å", "N2 and N3": "1 H at 1.01 to 1.02 Å, 1 C at 1.34 Å and 1 N at 1.34 to 1.35 Å (C–N–N 112°)", "H1 and H6": "1 N at 1.01 to 1.02 Å, facing 1 F at 1.86 to 1.87 Å (N–H···F 142 to 148°)", "H2, H3, H4 and H5": "1 C at 1.08 Å", "F1, F2 and F4": "1 B at 1.40 to 1.41 Å", "F3": "1 B at 1.39 Å and 1 Ag at 2.75 Å (B–F–Ag 153°)"}, "lowest_mixture_of_other_formulas": [{"formula": "C", "share_of_atoms": 0.273}, {"formula": "BNH3F3", "space_group": "Pbca", "share_of_atoms": 0.242, "formation_energy_eV_per_atom": -1.88, "structure_is_from": "the Materials Project"}, {"formula": "NH4F", "space_group": "P-43m", "share_of_atoms": 0.182, "formation_energy_eV_per_atom": -0.962, "structure_is_from": "our own calculations"}, {"formula": "NH4BF4", "space_group": "Pnma", "share_of_atoms": 0.151, "formation_energy_eV_per_atom": -1.911, "structure_is_from": "the Materials Project"}, {"formula": "N2", "space_group": "P4_2/mnm", "share_of_atoms": 0.106, "formation_energy_eV_per_atom": -0.047, "structure_is_from": "the Materials Project"}, {"formula": "Ag", "share_of_atoms": 0.045}], "energy_above_that_mixture_meV_per_atom": 224}, "measured": ["The calculation began from the structure of COD 4330362 (doi:10.1021/ic3011635).", "Measured: volume 11.36 Å³/atom (298 K, diffraction)."], "notes_on_the_results": {"notes": ["DFT reaches this structure both by itself and after a learned potential has taken the relaxation's first steps. No distortion of lower symmetry was looked for, except any that an order of spins or orbitals brings, so the crystal may be unstable against one.", "The crystal's relaxation moved far from the starting structure.", "Its volume ends 8% smaller than in the measured structure from which it began. The calculation leaves out thermal and zero-point expansion.", "Through its 2 N and 1 F, Ag shares a corner with 1 B. Through its 4 F, B shares a corner with 1 Ag. That count leaves out C.", "The strongest bonds, judged by their lengths, form chains and separate BF₄ groups, and the shortest contact between those is H–F at 1.86 Å. Between atoms other than H it is N–F at 2.74 Å.", "The formation energy is relative to fcc Ag, α-rhombohedral B, graphite, N₂ molecules, H₂ molecules and F₂ molecules.", "The NH₄F in the mixture lies 11 meV per atom below a measured form, which is in space group P6_3mc (COD 2107259).", "No moments survive from a start with parallel spins.", "The band gap is direct, at the zone-boundary point k = (0.5, 0.5, −1). The conduction bands are as low at the zone-boundary point k = (0.5, 0, −1), to within 0.01 eV. Here k is in the reciprocal axes of the conventional cell."]}, "run_times": {"relaxation_and_ground_state": ["The learned potential PET-MAD, first guess at the structure, which DFT may not use (44 atoms): 37 s on 4 vCPUs (AMD EPYC).", "r²SCAN+rVV10 single point, 2 runs (44 atoms, 24 k-points, spin-polarised): 22 to 25 s each on 16 vCPUs (AMD EPYC).", "r²SCAN+rVV10 relaxation, 5 runs (44 atoms): from 13 s (24 k-points, 2 steps) to 40 s (24 k-points, 14 steps) on 16 vCPUs (AMD EPYC), summing to 2.3 min.", "r²SCAN+rVV10 single point with band energies, 3 runs (44 atoms, 24 k-points): from 14 s (bands at 17 k-points) to 35 s (bands at 77 k-points) on 16 vCPUs (AMD EPYC), summing to 72 s.", "Together these used 71 vCPU-minutes."]}}